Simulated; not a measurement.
{"formula": "MgPd12Ag3", "space_group": "P4/mmm", "property": "Bader charges", "method": {"name": "r²SCAN, with Bader's analysis of the density", "program": "our DFT code", "known_error": "In our tests on over 100 crystals, our DFT code's and VASP's mean charges of an element differed by 0.01 e in the median, and by about 0.3 e at most, in perchlorates, where our DFT code's match a calculation with all the electrons."}, "notes": ["Sites are numbered by element in the order of the structure's list, and are given only where an element's atoms differ by 0.05 e or more.", "A Bader charge is not an oxidation state: in a salt it's usually smaller, and in an alloy it also counts how the atoms share the space.", "Our own script averages the atoms' charges, and gives any maximum of the density on a bond between two like atoms of a non-metal or metalloid to those atoms.", "Electrons between the atoms, as in an electride, count as an atom's unless the density has a maximum there."], "structure": {"cell": {"a": 3.954, "c": 15.72}, "sites": [["Mg", "1a", 0, 0, 0], ["Pd", "1c", 0.5, 0.5, 0], ["Pd", "1d", 0.5, 0.5, 0.5], ["Pd", "2h", 0.5, 0.5, 0.2486], ["Pd", "4i", 0, 0.5, 0.1227], ["Pd", "4i", 0, 0.5, 0.3745], ["Ag", "1b", 0, 0, 0.5], ["Ag", "2g", 0, 0, 0.2488]], "relaxed_in": "r²SCAN", "starting_structure": "a calculated one from the Alexandria database"}, "values": {"mean_charges_e": {"Mg": 1.62, "Pd": -0.18, "Ag": 0.16}, "charges_of_unlike_sites_e": {"Pd1": -0.47, "Pd2": -0.05, "Pd3": -0.07, "Pd4": -0.3, "Pd5": -0.06}, "mean_basin_volumes_Å3": {"Mg": 5.3, "Pd": 16.3, "Ag": 14.8}}, "ground_state": {"method": "r²SCAN", "program": "our DFT code", "energy_above_hull_meV_per_atom": 19, "magnetic_order": "none"}, "run_times": {"this_property": ["Our DFT code, r²SCAN single point with Bader charges (16 atoms, 864 k-points): 48 s on 16 vCPUs (Intel Xeon)."]}}